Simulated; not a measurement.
{"formula": "Na2ZnSiO4", "space_group": "Pc", "property": "large polarons", "method": {"name": "r²SCAN, by Fröhlich's model and Feynman's solution of it, from the band masses, the Born charges and the vibrations at Γ", "program": "dft", "known_error": "In our tests on six simple semiconductors and halides, the electrons' coupling lay within 20% of the value that follows from measurements in five (listed by Devreese, arXiv:cond-mat/0004497) and was half of it in CuCl (whose measured phonon we took from memory), and holes, edges of d or f bands and compounds of Pb, Bi or Po weren't tested."}, "notes": ["Masses are in electron masses, at the polar phonons' energy from each band edge, and α is the Fröhlich coupling. The model leaves out short-range forces, which can trap a carrier whatever its α.", "Here k is in the reciprocal vectors of the cell that is given.", "The remaining notes are on the crystal's structure and ground state.", "The gap in r²SCAN is typically 20 to 30% too narrow, by our tests."], "caution": "Some of these results are doubtful; see the notes after them.", "structure": {"cell": {"a": 5.234, "b": 5.447, "c": 8.751, "beta": 126.93}, "sites": [["Na", "2a", 0, 0.1836, 0], ["Na", "2a", 0.2597, 0.3223, 0.7552], ["Zn", "2a", 0.496, 0.188, 0.5058], ["Si", "2a", 0.7392, 0.3128, 0.2532], ["O", "2a", 0.0711, 0.2092, 0.4471], ["O", "2a", 0.4563, 0.2896, 0.28], ["O", "2a", 0.6291, 0.1584, 0.0613], ["O", "2a", 0.7904, 0.3976, 0.7258]], "relaxed_in": "r²SCAN", "starting_structure": "a measured one from the Crystallography Open Database"}, "values": {"electron_frohlich_coupling": 2.04, "electron_polaron_binding_meV": 137, "electron_polaron_mass_m_e": 0.64, "hole_frohlich_coupling": null, "hole_polaron_binding_meV": null, "hole_polaron_mass_m_e": null, "mean_longitudinal_polar_phonon_meV": 65}, "ground_state": {"method": "r²SCAN", "program": "dft", "energy_above_hull_meV_per_atom": 0, "magnetic_order": "none"}, "notes_on_the_results": {"notes": ["ε∞ is 2.63 and ε₀ is 5.81, and 1/ε∞ − 1/ε₀, as a mean over directions, is 0.207. The longitudinal polar modes that screen most lie between 36 and 122 meV. One mean stands for them only roughly.", "Electrons, at Γ: the conductivity mass is 0.44, and α uses ⟨√m⟩² = 0.44. Summed over the polar modes, α is 2.04, and with a mean phonon of 65 meV the length √(ħ/2mω) is 11.6 Å. The polaron is bound by 137 meV, and its mass is 0.64.", "Holes, at the zone-boundary point k = (0, 0.5, 0): the conductivity mass is 3.8, and α uses ⟨√m⟩² = 4.8. Summed over the polar modes, α is 6.85, and with a mean phonon of 65 meV the length √(ħ/2mω) is 3.5 Å. The polaron is bound by 513 meV, and its mass is 350. With the band's anisotropy, the coupling is taken to add to the polaron's mass as α = 9.65 would in a round band. By direction and band, the masses run from about 2.3 to 36 or more, so one mass stands for them only roughly. The polaron's binding and mass are unsure, since so strongly coupled a carrier may well trap itself and hop, which a large polaron's model doesn't describe. None of these numbers for the holes counts as a value, since in r²SCAN another valley at the zone-boundary point k = (0.5, 0.5, −1), or a flat stretch of the band, lies within 0.05 eV of their edge, and the model leaves that out."]}, "run_times": {"this_property": ["r²SCAN DFPT Γ-point phonons, permittivity and Born charges with their ground state (16 atoms, 54 k-points, further k-points of its own for the field's response): 25 s on 16 vCPUs (AMD EPYC).", "r²SCAN single point with band energies, 2 runs (16 atoms, 54 k-points, bands at 105 k-points): 17 to 31 s each on 16 vCPUs (Intel Xeon).", "r²SCAN single point with band energies, 3 runs (16 atoms, 54 k-points): from 19 s (bands at 29 k-points) to 24 s (bands at 14 k-points) on 4 vCPUs (Intel Xeon), summing to 66 s.", "Together these used 24 vCPU-minutes."]}}